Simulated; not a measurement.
{"property": "formation energy and charge levels of a defect in a 2D semiconductor or insulator", "host": "monolayer WSe₂ (2H)", "formula": "WSe2", "defect": "vanadium (V) on a site of W beside Cl on a site of Se", "symbol": "V_W–Cl_Se", "series": ["Atoms on a site of W, beside Cl on a site of Se, in monolayer WSe₂, with what is put in changing", "Monolayers with V on the site of a cation beside Cl on the site of an anion, with the host changing"], "method": "Plane-wave PAW DFT in our DFT code, on a free-standing monolayer that repeats only in its plane, with no symmetry and no vibrations. r²SCAN+rVV10 made 73 rough relaxations in a cell of 48 sites at one k-point, from different sites, remade bonds, random moves and net spins, and from the lowest neutral shapes among 120 relaxations in a learned potential. The search had no starts from the learned potential PET-MAD. In 3,051 other cases its starts gave a neutral form over 0.1 eV (4% of a typical gap) below the other first starts' in 1.0%, and such a form of another defect in 2.4%. That test covered only neutral states. r²SCAN+rVV10 relaxed the lowest few at each charge in the main cell of 108 sites at Γ, and HSE06, which has no dispersion here, relaxed the lowest few of those, and each charge's shape at the next. r²SCAN+rVV10 also tried HSE06's lowest. rev-vdW-DF2 relaxed only r²SCAN+rVV10's lowest, or failing that HSE06's. Each of these three functionals has its own lattice, which is held. Forces were brought under 0.025 eV/Å. The charges from −2 to +2 were tried. The screened hybrid is a single point on HSE06's structure. It is r²SCAN with a share of exact exchange that follows the sheet's calculated screening, from 6% at short range to 100% at long range. Spin–orbit coupling is only in the values that name it, which are single points with any moment along the normal. Each listed charge's lowest state in the main cell was tested by our DFT code's search for lower electronic states. A charged cell is corrected to a lone defect by our own form of the dielectric-slab correction (after Komsa and others, Phys. Rev. X 4, 031044), with r²SCAN+rVV10's static polarisabilities and the far atoms' potentials.", "lab_check_and_known_error": "This kind missed its lab check for levels, sites and ionisation energies, and passed it for the type of doping. The levels were measured by tunnelling in Mo and W dichalcogenides on substrates, while these sheets are free, and are themselves uncertain by 0.1 to 0.35 eV. With spin–orbit shifts added, HSE06's one-electron levels missed 21 measured depths by 0.30 eV on average (14% of the gap, against a mark of 10%), mostly by being shallower, and ordered 87% of clearly different pairs rightly. Its charge transition levels missed 12 by 0.29 eV (15%), the screened hybrid's by 0.27 (14%), and both ordered only 55% rightly. HSE06 had the measured type of doping in 24 of 26 cases, and the site, shape or spin in 10 of 14, some of them measured on thicker crystals, and two hosts' ionisation energies missed by 3% on average. Before doubtful measurements were set aside those were 25 of 29, 10 of 15 and, for three hosts, 6%. No formation energy was checked against a measurement. In r²SCAN+rVV10, and mostly in Mo and W dichalcogenides, a cell about twice as large moved formation energies and levels by 0.02 eV on average (under 1% of the mean energy or gap), though a shallow carrier's can move by 0.2. In that functional VASP repeated 49 formation energies to 0.02 eV on average (0.7% of their mean size), and 99 levels to under 0.01 eV (0.3% of the gap). In 59 cases from across this kind, a search with three times the starts found an HSE06 state that was over 0.1 eV lower (4% of a typical gap) at 10 of 195 charges, by up to 0.85 eV, though at none in a Mo or W dichalcogenide.", "definitions": "A defect counts as named while its guests stay near their sites and no other atom leaves its own by most of a bond. Other defects of the same atoms, such as swaps, weren't searched in full. Charge transition levels are thermodynamic, between the lowest shapes and spins found at each charge, and include the weakly screened energy of charging a sheet in vacuum. Of the band gaps, only the screened hybrid's and G₀W₀'s have that energy too, so a level just beyond another method's edge (a negative depth) can be inside a free sheet's gap. The screened hybrid's depths can be a few tenths of an eV too large, as its gap is mostly wider than G₀W₀'s and lacks spin–orbit coupling. A substrate or a dielectric would narrow the gap, and make donors and acceptors shallower. A carrier spreads over the cell if its mean weight on the outer half of the atoms is over 60% of that on all. A charge that is only such a carrier isn't counted, and a method that doesn't hold a charge has no value for its levels. A defect that is positive at mid-gap acts as a donor, and one that is negative as an acceptor, while a neutral one may still be a deep trap. There two charges are given where a level lies within 0.1 eV, and a neutral defect's spread carrier counts as given up. The screening length is 2π times the in-plane polarisability. One-electron levels are Kohn–Sham eigenvalues above that method's valence band, aligned by the far atoms with no charge correction. They're among the ten bands on either side of the last filled one, less those that spread over the cell. Without spin or spin–orbit coupling each holds two electrons. HSE06's solid reservoirs have r²SCAN+rVV10's cells, which are scaled to its own minimum unless they hold layers, chains or molecules. In a limit that is rich in one of the host's elements, the monolayer sets the other's, and no further compound is considered. A method in which the monolayer is unstable against its elements has no such limits. Heights count from the bent sheet, and nearest atoms are in Å from the defect's middle, with z along the normal. Moments are Hirshfeld's. A small v is a vacancy.", "notes": ["HSE06 suits metals poorly, so its formation energies that rest on metallic vanadium are less sure, though the levels don't rest on that. In HSE06, r²SCAN+rVV10 and rev-vdW-DF2 that metal has a cohesion of about 3.5, 4.9 and 5.6 eV an atom.", "At the charge +2, r²SCAN+rVV10 didn't hold a further hole at the defect.", "At the charge +1, r²SCAN+rVV10's lowest state spreads a carrier over the cell, and the one that would count has an excited spin, higher than HSE06's, so that method's values and those of the runs that start from it are left out.", "In HSE06 the level to the charge -2 lies well inside the conduction band, and isn't listed.", "In the screened hybrid the charge +1 is stable over less than 0.15 eV, which is within the method's error."], "host_values": {"lattice_constants_Å": {"HSE06": [3.287], "r²SCAN+rVV10": [3.299], "rev-vdW-DF2": [3.304]}, "bonds_in_HSE06_Å": {"W–Se": [2.52]}, "band_gap_eV": {"HSE06": 2.08, "screened hybrid": 2.58, "r²SCAN+rVV10": 1.7, "rev-vdW-DF2": 1.6, "r²SCAN+rVV10 with spin–orbit coupling": 1.41, "G₀W₀ from r²SCAN, on HSE06's structure": 2.35}, "valence_band_from_the_vacuum_eV": {"HSE06": -5.47, "screened hybrid": -5.77, "r²SCAN+rVV10": -5.34, "rev-vdW-DF2": -5.31, "r²SCAN+rVV10 with spin–orbit coupling": -5.09}, "static_screening_length_in_r²SCAN+rVV10_Å": 44.1, "formation_energy_eV_per_formula_unit": {"HSE06": -1.94, "r²SCAN+rVV10": -1.62, "rev-vdW-DF2": -1.48}}, "formation_energy_when_neutral_eV": {"from non-magnetic bcc V, Cl₂ gas, bcc W and solid Se (P3_121)": {"HSE06": -0.62, "r²SCAN+rVV10": -1.04, "rev-vdW-DF2": -0.9}, "on the two limits": "They are lower bounds, since a guest's own compounds with the host's elements may form first, which can raise them by several eV.", "W-rich, with V from non-magnetic bcc V and Cl from Cl₂ gas": {"HSE06": -1.59, "r²SCAN+rVV10": -1.85, "rev-vdW-DF2": -1.64}, "Se-rich, with V from non-magnetic bcc V and Cl from Cl₂ gas": {"HSE06": -2.57, "r²SCAN+rVV10": -2.66, "rev-vdW-DF2": -2.38}}, "energy_to_part_it_into_its_two_neutral_defects_eV": {"HSE06": 1.9, "r²SCAN+rVV10": 1.84, "rev-vdW-DF2": 1.79}, "charge_with_the_Fermi_level_at_mid_gap": {"HSE06": "0", "screened hybrid": "0"}, "charges_stable_within_the_gap": {"HSE06": [0, -1], "screened hybrid": [1, 0, -1]}, "charge_transition_levels": [{"transition": "(+1/0)", "from_the_vacuum_eV": {"HSE06": -5.63, "screened hybrid": -5.69}, "above_the_valence_band_eV": {"HSE06": -0.15, "screened hybrid": 0.08}, "below_the_conduction_band_eV": {"HSE06": 2.23, "screened hybrid": 2.5}}, {"transition": "(0/-1)", "from_the_vacuum_eV": {"HSE06": -3.91, "screened hybrid": -3.76, "r²SCAN+rVV10": -3.68, "rev-vdW-DF2": -3.52, "r²SCAN+rVV10 with spin–orbit coupling": -3.68}, "above_the_valence_band_eV": {"HSE06": 1.56, "screened hybrid": 2.01, "r²SCAN+rVV10": 1.67, "rev-vdW-DF2": 1.79, "r²SCAN+rVV10 with spin–orbit coupling": 1.41}, "below_the_conduction_band_eV": {"HSE06": 0.51, "screened hybrid": 0.57, "r²SCAN+rVV10": 0.04, "rev-vdW-DF2": -0.19, "r²SCAN+rVV10 with spin–orbit coupling": 0.0}}], "agreement_of_the_methods": "HSE06, r²SCAN+rVV10 and rev-vdW-DF2 agree on the sign of the formation energy from the elements, and span 0.42 eV, or 40% of the largest. HSE06 and screened hybrid agree on its charge at mid-gap. From the vacuum, the 2 functionals' (+1/0) levels span 0.06 eV, or 3% of HSE06's gap. From the vacuum, the 4 functionals' (0/-1) levels span 0.39 eV, or 19% of HSE06's gap.", "states": [{"charge": 1, "method": "HSE06", "net_spin_μB": 1, "structure": "One V lies on a site of W, with 1 Cl at 2.41 Å, 5 Se at 2.46 and 2.50 (×4) Å and 6 W at 3.27 (×2), 3.30 (×2) and 3.37 (×2) Å. One Cl lies 0.13 Å inwards from a site of Se, with 1 V at 2.41 Å and 2 W at 2.46 Å. The two sites are 2.52 Å apart. The V and the Cl are 2.41 Å apart.", "largest_moments_μB": ["V 1.19", "W -0.15", "W -0.15", "W 0.14", "W 0.14", "W -0.08", "W -0.08"], "Bader_charges_e": ["V +1.31", "Cl -0.60"], "one_electron_levels_in_the_gap_eV": {"HSE06": ["1.38: up, empty, 49% on W, 26% on Se, 24% on V", "1.74: up, empty, 38% on W, 30% on Se, 30% on V", "1.88: up, empty, 43% on V, 28% on W, 25% on Se", "0.41: down, empty, 58% on W, 31% on Se, 11% on V"]}, "charge_correction_eV": 0.72, "nearest_atoms": ["V 0.00 -0.93 -0.01", "Cl 0.00 0.93 1.52", "W -1.66 1.89 -0.02", "W 1.66 1.89 -0.02", "Se 0.00 0.91 -1.65", "Se -1.63 -1.91 1.61", "Se 1.63 -1.91 1.61", "Se 1.63 -1.91 -1.62", "Se -1.63 -1.91 -1.62", "Se -3.28 0.94 1.66", "Se -1.64 3.77 1.66", "Se 3.28 0.94 1.66", "Se 1.64 3.77 1.66", "W 3.30 -0.95 -0.01", "W -3.30 -0.95 0.00", "W 1.70 -3.84 0.00", "W -1.70 -3.84 0.00"]}, {"charge": 0, "method": "HSE06", "net_spin_μB": 0, "structure": "One V lies on a site of W, with 1 Cl at 2.42 Å, 5 Se at 2.45 (×2) and 2.47 (×3) Å and 6 W at 3.28 (×4) and 3.30 (×2) Å. One Cl lies 0.15 Å inwards from a site of Se, with 1 V at 2.42 Å and 2 W at 2.45 Å. The two sites are 2.52 Å apart. The V and the Cl are 2.42 Å apart.", "Bader_charges_e": ["V +1.31", "Cl -0.61"], "one_electron_levels_in_the_gap_eV": {"HSE06": [], "r²SCAN+rVV10 with spin–orbit coupling": ["1.34 (×2): empty"]}, "nearest_atoms": ["V 0.00 -0.94 -0.02", "Cl 0.00 0.94 1.51", "W -1.65 1.92 -0.01", "W 1.65 1.92 -0.01", "Se 1.60 -1.86 -1.64", "Se -1.60 -1.86 -1.64", "Se -1.60 -1.85 1.62", "Se 1.60 -1.85 1.62", "Se 0.00 0.92 -1.64", "W 1.64 -3.77 0.00", "Se -1.64 3.81 1.66", "W 3.28 -0.91 0.00", "Se 1.64 3.81 1.66", "W -1.64 -3.77 0.00", "W -3.28 -0.91 -0.01", "Se 3.28 0.97 1.66", "Se -3.28 0.97 1.66"]}, {"charge": -1, "method": "HSE06", "net_spin_μB": 1, "structure": "One V lies 0.12 Å along the normal and 0.13 Å sideways from a site of W, with 5 Se at 2.45 (×3) and 2.48 (×2) Å, 1 Cl at 2.78 Å and 6 W at 3.20 (×2), 3.31 (×2) and 3.42 (×2) Å. One Cl lies 0.12 Å sideways from a site of Se, with 2 W at 2.47 Å and 1 V at 2.78 Å. The two sites are 2.52 Å apart. The V and the Cl are 2.78 Å apart.", "largest_moments_μB": ["V 1.30", "W -0.06", "W -0.06"], "Bader_charges_e": ["V +1.33", "Cl -0.62"], "one_electron_levels_in_the_gap_eV": {"HSE06": ["0.18: up, filled, 62% on W, 28% on Se, 9% on V", "0.44: up, filled, 39% on W, 29% on V, 23% on Se, 9% on Cl", "0.16: down, filled, 53% on W, 33% on Se, 13% on V", "0.24: down, filled, 62% on W, 31% on Se, 7% on V"], "r²SCAN+rVV10 with spin–orbit coupling": ["0.76: filled"]}, "charge_correction_eV": 0.75, "nearest_atoms": ["V 0.00 -1.07 -0.13", "Cl 0.00 1.07 1.65", "Se 0.00 0.89 -1.60", "Se -1.60 -1.87 1.59", "Se 1.60 -1.87 1.59", "Se 1.68 -1.90 -1.70", "Se -1.68 -1.90 -1.70", "W -1.66 1.91 0.02", "W 1.66 1.91 0.02", "Se -1.65 3.81 1.68", "W 1.67 -3.80 -0.04", "Se 1.65 3.81 1.68", "W -1.67 -3.80 -0.04", "Se 3.29 0.95 1.68", "Se -3.29 0.95 1.68", "W 3.31 -0.92 -0.01", "W -3.31 -0.92 -0.01"]}], "lowest_neutral_shapes_of_the_search": [{"method": "r²SCAN+rVV10, roughly, in the small cell", "above_the_lowest_eV": 0.0, "net_spin_μB": 0, "structure": "One V lies on a site of W, with 1 Cl at 2.44 Å, 5 Se at 2.48 (×4) and 2.49 Å and 6 W at 3.29 (×4) and 3.32 (×2) Å. One Cl lies 0.14 Å inwards from a site of Se, with 1 V at 2.44 Å and 2 W at 2.46 Å. The two sites are 2.52 Å apart. The V and the Cl are 2.45 Å apart."}, {"method": "r²SCAN+rVV10, roughly, in the small cell", "above_the_lowest_eV": 1.99, "net_spin_μB": 4, "structure": "One V lies 0.05 Å along the normal and 0.19 Å sideways from a site of W, with 5 Se at 2.48 (×2), 2.50 (×2) and 2.57 Å, 1 Cl at 2.65 Å and 6 W at 3.16 (×2), 3.34, 3.38 and 3.61 (×2) Å. One Cl lies 0.13 Å inwards from a site of Se, with 2 W at 2.51 Å and 1 V at 2.65 Å. The two sites are 2.53 Å apart. The V and the Cl are 2.64 Å apart."}], "run_times": ["r²SCAN+rVV10 single point in our DFT code (48 atoms): 18 s on 4 vCPUs (AMD EPYC).", "r²SCAN+rVV10 rough relaxations of the search, up to eight in turn, in our DFT code, 17 runs (48 atoms): 58 to 1,755 s each on 4 vCPUs (AMD EPYC 9755).", "relaxations with a learned potential, and not DFT (48 atoms): 2 s on one shared H100.", "r²SCAN+rVV10 single point in our DFT code, 6 runs (108 atoms): 36 to 210 s each on 16 vCPUs (AMD EPYC, AMD EPYC 9755, Intel Xeon 6975P-C).", "r²SCAN+rVV10 relaxation in our DFT code, 12 runs (108 atoms): 110 to 429 s each on 16 vCPUs (AMD EPYC 9755).", "HSE06 single point in our DFT code (108 atoms): 14 s on one H200.", "HSE06 relaxation in our DFT code, 10 runs (108 atoms): 14 to 29 s each on one H100.", "HSE06 search for a lower electronic state in our DFT code, 4 runs (108 atoms): 58 to 78 s each on one H100.", "r²SCAN+rVV10 search for a lower electronic state in our DFT code, 4 runs (108 atoms): 540 to 830 s each on 16 vCPUs (AMD EPYC 9755).", "screened hybrid single point in our DFT code (108 atoms): 24 s on one H100.", "screened hybrid single point with a search for a lower electronic state in our DFT code, 4 runs (108 atoms): 44 to 138 s each on one H100.", "rev-vdW-DF2 single point in our DFT code (108 atoms): 27 s on 16 vCPUs (AMD EPYC).", "rev-vdW-DF2 relaxation with a search for a lower electronic state in our DFT code, 4 runs (108 atoms): 139 to 469 s each on 16 vCPUs (AMD EPYC 9755).", "r²SCAN+rVV10 spin–orbit single point in our DFT code (108 atoms): 14 s on one H100.", "r²SCAN+rVV10 spin–orbit single point with a search for a lower electronic state in our DFT code, 4 runs (108 atoms): 20 to 57 s each on one H100."]}